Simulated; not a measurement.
{"formula": "Am4Pd3Cu", "space_group": "Pmm2", "property": "orbital make-up of the electronic states", "method": {"name": "r²SCAN, with Löwdin's projections of the states", "program": "our DFT code", "known_error": "In our tests on 61 crystals, our DFT code and VASP agreed within 0.05 eV on a centre and 1 point on a share nine times in ten, but another choice of orbitals often changes a share by 10 to 60% of itself, and typically moves a centre by 0.1 eV, or by 0.3 for an early metal's d and 0.7 for a metal's p."}, "notes": ["Our DFT code projects the states on free atoms' orbitals, made orthogonal by Löwdin's method, and our own script averages over energy, so counts and shares are approximate.", "A shell's centre is the mean energy of the middle 80% of its filled states, over all its element's atoms, and its marks are the means around their 10% and 90% points. Its count includes its share of the bonds, so a formally empty shell has one too.", "Energies are from the Fermi level, and states are counted down to −12 eV, or −17 for Am 6d. A shell may have gaps between its marks, so its centre is a mean and needn't be a level. Weight in a distant band can pull a mark far out, and the centre too.", "In reality the 5f states of Am are much changed by spin–orbit coupling and by correlation, which are left out, so their figures are only a rough guide.", "Densities of states are of both spins, and are converged to about 5%, except beside narrow peaks and in dips. Those at the Fermi level are averaged over about 0.1 eV, so beside a steep edge they take in its tail.", "The rest of the states lies in shells that aren't named, such as most elements' outer s, or in no orbital, as between the atoms. Most metals' empty p shells aren't projected on, so their neighbours' counts and shares take in part of that weight.", "The d shell of Am is wide enough to take in part of the neighbours' states, so its weight in the filled states and at the Fermi level can be too high.", "The remaining notes are on the crystal's structure and ground state.", "One compound that might be among its lowest competing phases, Am₁₀Pd₂₁ (structure by analogy, space group C2/m, with 62 atoms in its primitive cell), went uncalculated, so the energy above the hull may be too low.", "Nearly all the compounds of Am from which the hull is built are copies of like elements' compounds, so a missing competing phase is likelier than usual.", "A partly filled 5f shell has several states in r²SCAN, and a calculation can end in one that is up to 0.1 eV per atom above the lowest, with another gap and another ranking of the magnetic orders. In our tests, r²SCAN's volumes for metals with moments on americium ran from 4 to 15% too large. In our tests against measurement, r²SCAN bound trivalent americium too weakly, by about 0.8 eV for each Am atom, and tetravalent by 0.4. So it can make americium divalent where it really isn't.", "The ground state's moments on americium are the spins alone, without the orbital moments that spin–orbit coupling brings. In trivalent americium, the usual kind, the orbital moment cancels the spin, so americium may really have no moment.", "DFT can miss strong correlation in the 5f bands of americium, so the real states at the Fermi level may be quite different.", "r²SCAN can give a metal moments that are too large, or that the real one lacks, and can choose the wrong order."], "caution": "The crystal's structure or ground state is in some doubt; see the notes after the results.", "values": {"filled_shells": {"Am 6d": {"electrons_per_atom": 1.8, "centre_eV": -2.34, "lower_mark_eV": -4.2, "upper_mark_eV": -0.5}, "Am 5f": {"electrons_per_atom": 6.7, "centre_eV": -0.54, "lower_mark_eV": -1.0, "upper_mark_eV": -0.3}, "Pd 4d": {"electrons_per_atom": 9.3, "centre_eV": -3.26, "lower_mark_eV": -4.1, "upper_mark_eV": -2.1}, "Cu 3d": {"electrons_per_atom": 9.7, "centre_eV": -3.1, "lower_mark_eV": -3.9, "upper_mark_eV": -2.4}}, "states_at_the_fermi_level_per_eV_per_atom": 0.58, "mean_states_per_eV_per_atom_in_ranges_from_the_fermi_level": {"−1.5 to 0 eV": 2.57, "−0.3 to 0 eV": 1.63, "0 to 0.3 eV": 0.66, "0 to 1.5 eV": 0.74}, "shares_at_the_fermi_level_percent": {"Am 5f": 38, "Am 6d": 36, "Pd 4d": 7, "Cu 3d": 1, "the rest": 18}, "states_at_the_fermi_level_per_eV_per_atom_of_its_element": {"Am 6d": 0.41, "Am 5f": 0.44, "Pd 4d": 0.11, "Cu 3d": 0.048}}, "structure": {"cell": {"a": 4.036, "b": 4.298, "c": 10.958}, "sites": [["Am", "1a", 0, 0, 0], ["Am", "1b", 0, 0.5, 0.285], ["Am", "1c", 0.5, 0, 0.4998], ["Am", "1d", 0.5, 0.5, 0.7865], ["Pd", "1a", 0, 0, 0.724], ["Pd", "1b", 0, 0.5, 0.5616], ["Pd", "1c", 0.5, 0, 0.2115], ["Cu", "1d", 0.5, 0.5, 0.0747]], "relaxed_in": "r²SCAN", "starting_structure": "a guess, made by putting other elements into another crystal's structure, with its cell estimated from like compounds, by learned potentials and a fit to DFT's volumes"}, "ground_state": {"method": "r²SCAN", "program": "our DFT code", "energy_above_hull_meV_per_atom": 10, "magnetic_order": "ferromagnetic", "kind_of_order_is_decided_in_this_method": false}, "notes_on_the_results": {"notes": ["Within 1.5 eV of the Fermi level the density of states, per eV and atom and averaged over about 0.1 eV, is highest (6.05) at −0.55 eV. It stays above half of that from −0.78 to −0.23 eV. Within 1.5 eV of the Fermi level it is lowest (0.34) at −1.45 eV.", "The remaining notes are on the crystal's structure and ground state.", "The magnetic order is undecided, since the lowest states are too close to rank with confidence.", "Spin–orbit coupling takes the ground state's density of states at the Fermi level from 0.58 to 1.09 per eV per atom. So large a change may come from a sharp peak, and is then unreliable."]}, "run_times": {"this_property": ["Our DFT code, r²SCAN single point with density of states (8 atoms, 288 k-points, 1,440-point k-mesh for the density of states, spin-polarised): 4.1 min on 16 vCPUs (Intel Xeon)."]}}